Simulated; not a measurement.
{"formula": "WB", "space_group": "I4_1/amd", "property": "relaxed structure and ground state", "method": {"name": "MS2", "program": "VASP 6.6.1", "in_general": "The crystal is relaxed with density functional theory in VASP, a plane-wave PAW code, using MS2, a meta-GGA functional, with spin. DFT starts from a learned potential's guess (PET-MAD or PET-OMat) where that lies near the starting structure, and from the starting structure too where the guess goes far. A few collinear magnetic orders are tried wherever a moment survives, and the relaxation keeps the starting symmetry unless such an order lowers it. All this is at 0 K, for perfectly ordered crystals, without zero-point energy, spin–orbit coupling, a Hubbard U or long-range dispersion forces. VASP gives the energies, forces and stresses, and our own optimiser moves the atoms and the cell, with the stress corrected for the finite cutoff. In our tests, runs on one structure settled in states up to 0.17 eV per atom apart, and volumes were up to 8% too small."}, "values": {"volume_Å3_per_atom": 10.23, "density_g_per_cm3": 15.8, "formation_energy_eV_per_atom": -0.29, "band_gap_eV": 0.0, "magnetic_order": "none"}, "structure": {"origin_choice": 2, "cell": {"a": 3.118, "c": 16.829}, "sites": [["W", "8e", 0, 0.25, 0.0723], ["B", "8e", 0, 0.25, 0.2189]], "relaxed_in": "MS2", "starting_structure": "a measured one from the Crystallography Open Database", "before_relaxation": {"space_group": "I4_1/amd", "origin_choice": 2, "cell": {"a": 3.115, "c": 16.93}, "sites": [["W", "8e", 0, 0.25, 0.072], ["B", "8e", 0, 0.25, 0.227]]}}, "measured": ["Measured at an unlisted temperature: a = 3.115 Å and c = 16.930 Å (Wyckoff, Crystal Structures, volume 1, 1963; COD 9008954). The relaxed volume is 0.4% smaller. In the measured cell, the relaxed fractional coordinates put every atom within 0.14 Å of its measured place. One B atom's 2 nearest B in the measured crystal lie at a mean of 1.74 Å, and in the relaxed one the same atoms lie at a mean of 1.88 Å. Either the calculation or the measurement may be at fault, since published coordinates are often much less sure than the cell."], "notes_on_the_results": {"notes": ["Relaxed WB: space group I4_1/amd, 8 atoms in the primitive cell, 10.23 Å³ per atom, 15.80 g/cm³", "Neighbours: W has 7 B (4 at 2.31, 2 at 2.34 and 1 at 2.47 Å) and 10 W (4 at 2.83, 2 at 2.89 and 4 at 3.12 Å). B has 2 B at 1.88 Å (112° apart) and 7 W (4 at 2.31, 2 at 2.34 and 1 at 2.47 Å).", "Formation energy: −0.290 eV per atom, from bcc W (space group Im-3m) and α-rhombohedral B (space group R-3m).", "Magnetism: no moments. No lower state came from starting with parallel spins.", "Band gap (MS2): none, so it is a metal. The density of states at the Fermi level, averaged over about 0.1 eV, is 0.29 per eV per atom."]}, "run_times": {"this_calculation": ["VASP, MS2 single point, 4 runs (8 atoms): from 62 s (288 k-points, light settings) to 2.9 min (288 k-points, spin-polarised, light settings) on 4 vCPUs (AMD EPYC), summing to 7.0 min.", "The learned potential PET-OMat, finite-difference Hessian to precondition DFT's relaxation, 2 runs (8 atoms): 9 s each on 4 vCPUs (Intel Xeon).", "VASP, MS2 relaxation (8 atoms, 256 k-points, 4 steps): 4.3 min on 4 vCPUs (AMD EPYC).", "VASP, MS2 relaxation (8 atoms, 675 k-points, 3 steps): 2.8 min on 16 vCPUs (AMD EPYC).", "VASP, MS2 single point with band energies (8 atoms, 675 k-points, bands at 157 k-points): 1.9 min on 16 vCPUs (AMD EPYC).", "Together these used 2.0 vCPU-hours."]}}